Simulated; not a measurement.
{"formula": "La5Al4", "space_group": "C2/m", "property": "relaxed structure and formation energy", "method": {"name": "r²SCAN", "program": "dft", "known_error": "On alloys and other crystals with few anions or none in our tests, it missed measured formation enthalpies by 0.05 eV per atom and volumes by 1.5% on average. Its competing phases and elements may have used any of our builds. Put on one zero, their energies agreed within 0.13 meV per atom in nine of ten, but about one magnetic run in fifty ended in another state."}, "notes": ["The hull is built from a list of measured and predicted phases of these elements, in the same method. Most of those were relaxed by a learned potential and then loosely by DFT, which in a few left the potential's cell as it was.", "The states at the Fermi level are averaged over about 0.1 eV.", "A label such as La1 counts that element's sites, in the structure's order.", "The formation energy is relative to double hcp La and fcc Al.", "Our list of phases has no other structure of this formula, so none was compared."], "structure": {"cell": {"a": 10.777, "b": 5.148, "c": 10.175, "beta": 115.42}, "sites": [["La", "2a", 0, 0, 0], ["La", "4i", 0.3064, 0, 0.4217], ["La", "4i", 0.4061, 0, 0.1634], ["Al", "4i", 0.0172, 0, 0.6351], ["Al", "4i", 0.2812, 0, 0.8098]], "relaxed_in": "r²SCAN", "before_relaxation": {"source": "a calculated one from the Alexandria database", "space_group": "C2/m", "cell": {"a": 10.825, "b": 5.12, "c": 10.207, "beta": 116.17}, "sites": [["La", "2a", 0, 0, 0], ["La", "4i", 0.3065, 0, 0.4221], ["La", "4i", 0.403, 0, 0.1624], ["Al", "4i", 0.0155, 0, 0.6351], ["Al", "4i", 0.2842, 0, 0.8087]]}}, "values": {"formation_energy_eV_per_atom": -0.381, "energy_above_hull_meV_per_atom": 39, "cohesive_energy_eV_per_atom": 4.16, "band_gap_eV": 0.0, "states_at_fermi_level_per_eV_per_atom": 0.65, "unenhanced_sommerfeld_coefficient_mJ_per_K2_per_mol_of_atoms": 1.52, "density_g_per_cm3": 5.23, "volume_Å3_per_atom": 28.33, "magnetic_order": "none", "dimensions_of_bonding": 3, "is_polar": false, "nearest_neighbours_Å": {"Al–Al": 2.61, "La–Al": 3.17, "La–La": 3.24}, "neighbours": {"La1": "8 La (4 at 3.44, 2 at 3.96 and 2 at 4.14 Å) and 6 Al (4 at 3.47 and 2 at 3.80 Å)", "La2": "6 La at 3.24 to 4.14 Å and 8 Al (7 at 3.28 to 3.50 and 1 at 4.07 Å)", "La3": "6 Al (2 at 3.17, 2 at 3.26 and 2 at 3.35 Å) and 5 La (3 at 3.24 to 3.44 and 2 at 3.96 to 4.02 Å)", "Al1": "2 Al at 2.61 and 2.63 Å (110° apart) and 8 La at 3.17 to 3.80 Å", "Al2": "1 Al at 2.63 Å and 9 La (8 at 3.26 to 3.47 and 1 at 4.07 Å)"}, "lowest_mixture_of_other_formulas": [{"formula": "LaAl", "space_group": "Cmcm", "share_of_atoms": 0.778, "formation_energy_eV_per_atom": -0.466, "structure_is_from": "the Materials Project"}, {"formula": "La3Al", "space_group": "P6_3/mmc", "share_of_atoms": 0.222, "formation_energy_eV_per_atom": -0.259, "structure_is_from": "the Materials Project"}], "energy_above_that_mixture_meV_per_atom": 39}, "notes_on_the_results": {"notes": ["DFT reaches this structure both by itself and after a learned potential has taken the relaxation's first steps. No distortion of lower symmetry was looked for, except any that an order of spins or orbitals brings, so the crystal may be unstable against one.", "No lower state came from starting with parallel or opposed spins."]}, "run_times": {"relaxation_and_ground_state": ["The learned potential PET-MAD, first guess at the structure, which DFT may not use (9 atoms): 16 s on 4 vCPUs (AMD EPYC).", "r²SCAN single point, 4 runs (9 atoms): from 11 s (128 k-points, light settings) to 24 s (50 k-points, spin-polarised) on 4 vCPUs (AMD EPYC), summing to 72 s.", "r²SCAN single point, 9 runs: from 7 s (9 atoms, 128 k-points, spin-polarised, light settings) to 17 s (18 atoms, 64 k-points, spin-polarised, light settings) on 16 vCPUs (AMD EPYC), summing to 98 s.", "r²SCAN relaxation, 3 runs (9 atoms): from 7 s (64 k-points, 5 steps) to 20 s (192 k-points, 9 steps) on 16 vCPUs (AMD EPYC), summing to 37 s.", "r²SCAN single point with band energies (9 atoms, 192 k-points, bands at 272 k-points): 14 s on 16 vCPUs (AMD EPYC).", "Together these used 46 vCPU-minutes."]}}